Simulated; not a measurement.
{"formula": "W8Fe", "space_group": "I4/mmm", "property": "orbital make-up of the electronic states", "method": {"name": "r²SCAN, with Löwdin's projections of the states", "program": "our DFT code", "known_error": "In our tests on 61 crystals, our DFT code and VASP agreed within 0.05 eV on a centre and 1 point on a share nine times in ten, but another choice of orbitals often changes a share by 10 to 60% of itself, and typically moves a centre by 0.1 eV, or by 0.3 for an early metal's d and 0.7 for a metal's p."}, "notes": ["Our DFT code projects the states on free atoms' orbitals, made orthogonal by Löwdin's method, and our own script averages over energy, so counts and shares are approximate.", "A shell's centre is the mean energy of the middle 80% of its filled states, over all its element's atoms, and its marks are the means around their 10% and 90% points. Its count includes its share of the bonds, so a formally empty shell has one too.", "Energies are from the Fermi level, and states are counted down to −12 eV, or −17 for W 5d. A shell may have gaps between its marks, so its centre is a mean and needn't be a level. Weight in a distant band can pull a mark far out, and the centre too.", "Densities of states are of both spins, and are converged to about 5%, except beside narrow peaks and in dips. Those at the Fermi level are averaged over about 0.1 eV, so beside a steep edge they take in its tail.", "The rest of the states lies in shells that aren't named, such as most elements' outer s, or in no orbital, as between the atoms. Most metals' empty p shells aren't projected on, so their neighbours' counts and shares take in part of that weight.", "These states are calculated without spin–orbit coupling, which would split W 5d.", "The remaining notes are on the crystal's structure and ground state.", "r²SCAN puts the magnetic metals Cr, Fe and Co too low in energy beside many of their compounds, so one that has been made can seem unstable, most of all where that element is among its competing phases.", "r²SCAN can give a metal moments that are too large, or that the real one lacks, and can choose the wrong order."], "structure": {"cell": {"a": 9.413, "c": 3.154}, "sites": [["W", "8h", 0.3353, 0.3353, 0], ["W", "8i", 0.3308, 0, 0], ["Fe", "2a", 0, 0, 0]], "relaxed_in": "r²SCAN", "starting_structure": "a calculated one from the Alexandria database"}, "values": {"filled_shells": {"W 5d": {"electrons_per_atom": 5.0, "centre_eV": -3.06, "lower_mark_eV": -5.4, "upper_mark_eV": -1.0}, "Fe 3d": {"electrons_per_atom": 6.6, "centre_eV": -2.96, "lower_mark_eV": -4.8, "upper_mark_eV": -1.0}}, "states_at_the_fermi_level_per_eV_per_atom": 0.33, "mean_states_per_eV_per_atom_in_ranges_from_the_fermi_level": {"−1.5 to 0 eV": 0.67, "−0.3 to 0 eV": 0.44, "0 to 0.3 eV": 0.4, "0 to 1.5 eV": 0.64}, "shares_at_the_fermi_level_percent": {"W 5d": 71, "Fe 3d": 8, "the rest": 21}, "states_at_the_fermi_level_per_eV_per_atom_of_its_element": {"W 5d": 0.26, "Fe 3d": 0.23}}, "ground_state": {"method": "r²SCAN", "program": "our DFT code", "energy_above_hull_meV_per_atom": 92, "magnetic_order": "antiferromagnetic"}, "notes_on_the_results": {"notes": ["Within 1.5 eV of the Fermi level the density of states, per eV and atom and averaged over about 0.1 eV, is highest (0.97) at the lower end of that range. Within 1.5 eV of the Fermi level it is lowest (0.33) at the Fermi level."]}, "run_times": {"this_property": ["Our DFT code, r²SCAN single point with density of states (18 atoms, 176 k-points, 1,029-point k-mesh for the density of states, spin-polarised): 80 s on 16 vCPUs (Intel Xeon)."]}}